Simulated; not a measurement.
{"formula": "Ag2GaGeS4", "space_group": "I-4", "property": "plasma frequency and Fermi velocity", "method": {"name": "r²SCAN", "program": "The DFT code and BoltzTraP2 26.3.1", "known_error": "In our tests on 28 metals, its plasma frequencies missed the measured ones by 13% in the median and were mostly too high, most of all in the magnets Fe and FeSn, at 1.7 and 2.6 times the measured."}, "notes": ["BoltzTraP2 interpolated the bands from 476 irreducible k-points. The sums over the Fermi surface are at 300 K, without spin–orbit coupling. The plasma frequency is Drude's, unscreened. All electrons are taken to have one mean free path λ, which isn't calculated. Correlations that make electrons heavier are left out.", "These are the figures of the magnetic order that is given, and can change much with that order."], "caution": "Some of these results are doubtful; see the notes after them.", "values": {"plasma_frequency_eV": 1.02, "rms_fermi_velocity_1e5_m_per_s": 1.8, "resistivity_times_mean_free_path_1e-16_ohm_m2": 107, "lowest_plasma_frequency_eV": 0.92, "highest_plasma_frequency_eV": 1.07, "resistivity_times_mean_free_path_along_best_axis_1e-16_ohm_m2": 95.8, "resistivity_times_mean_free_path_along_worst_axis_1e-16_ohm_m2": 138, "spin_polarisation_of_current_percent": -50}, "structure": {"cell": {"a": 5.771, "c": 10.85}, "sites": [["Ag", "2a", 0, 0, 0], ["Ag", "2c", 0, 0.5, 0.25], ["Ga", "2b", 0, 0, 0.5], ["Ge", "2d", 0, 0.5, 0.75], ["S", "8g", 0.221, 0.2397, 0.6209]], "relaxed_in": "r²SCAN", "starting_structure": "a calculated one from the Alexandria database"}, "ground_state": {"method": "r²SCAN", "program": "dft", "energy_above_hull_meV_per_atom": 112, "magnetic_order": "ferromagnetic", "kind_of_order_is_decided_in_this_method": false}, "notes_on_the_results": {"notes": ["The plasma frequency is 1.07 eV in the ab plane and 0.92 along c, with a root mean square of 1.02.", "The resistivity times λ is 95.8 × 10⁻¹⁶ Ω m² in the ab plane and 138 along c, with a harmonic mean of 107.", "The mean plasma frequency is 0.51 eV for the majority spin and 0.89 eV for the minority spin, which add in squares. In these sums the two spins have 0.21 and 0.07 states per eV and atom, with root-mean-square velocities of 1.04 and 3.08 × 10⁵ m/s. With one relaxation time, the current's spin polarisation is 50%, in favour of the minority spin.", "In this method it has few carriers, whose number rests on a slight overlap of the bands, so these figures are only rough.", "The remaining notes are on the crystal's structure and ground state.", "The magnetic order is undecided, since the lowest states are too close to rank with confidence. DFT often gives a metal weak moments that the real one lacks, so this one's may not be real."]}, "run_times": {"this_property": ["r²SCAN single point with band energies, 5 runs (8 atoms, 576 k-points, spin-polarised): from 28 s (bands at 67 k-points) to 88 s (bands at 320 k-points) on 16 vCPUs (Intel Xeon), summing to 4.4 min.", "BoltzTraP2, band interpolation and Boltzmann transport, 3 runs (8 atoms, 2 bands): from 2 s (67 irreducible k-points) to 3 s (476 irreducible k-points) on 4 vCPUs (AMD EPYC), summing to 7 s.", "Together these used 71 vCPU-minutes."]}}